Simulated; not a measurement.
{"material": "amorphous Zn₀.₆Al₀.₄O₁.₂ on GaN", "family": "amorphous insulators on GaN and silicon carbide", "design": {"channel": "GaN", "host": "Zn", "guest": "Al", "share": 0.4, "nitrogen": 0}, "what": "one cell of amorphous Zn₀.₆Al₀.₄O₁.₂", "formula": "Al24Zn36O72", "method": "Quenched from the melt with the learned potential PET-MAD, which also gave the vibrations, and relaxed with its cell in r²SCAN (our DFT code). The gap with vibrations is from one snapshot, so its difference from the gap at rest is noisy. A gap is at Γ. It passes over one filled level for every 20 anions, and up to as many empty ones that are spread over fewer than ten atoms. The optical permittivity is from r²SCAN in VASP.", "check_against_measurements": {"summary": "Barriers for holes were compared with 18 photoemission values from three groups, mostly of simple oxides on GaN. A change of insulator within one group's values was 0.63 eV off, against 1.03 eV for predicting no change, but among the metal oxides alone it was hardly better than predicting no change. Barriers for electrons failed the same check (1.6 eV off, no better than no change), and oxynitrides, the interface's own dipole and the other properties are unchecked.", "properties": {"barrier for holes": {"bar": "missed, with an error in a change of 0.63 eV, where 0.5 was allowed and predicting no change gives 1.03", "least_change_taken_as_resolved": "0.65 eV"}}, "failed": {"barrier for electrons": "an error in a change of 1.63 eV, against a bar of 0.50 and 1.60 for predicting no change"}}, "known_limit": "Against 12 measured cases on GaN and SiC, ten of this method's conduction edges were within about 0.8 eV, as often high as low. MgO's was about 3 eV too low, and that of an oxide of Al and Ti 1.5 eV too high. So a change in the barrier for electrons between insulators was no better than predicting none.", "caveats": ["By our own rule, a cell is partly crystallised if its cations' strongest Bragg peak is over half a perfect crystal's. Glassy ones have 0.15 to 0.4 of it, and some lie between.", "The hybrid's gaps of these glasses can miss those of real films by about 2 eV either way. Silica's is 9.9 eV against a measured 8.9 (Afanas'ev and Stesmans, 2000), and MgO's barriers on GaN are 2.3 eV for holes and 0.1 for electrons, against a measured 1.2 and 2.8 (Supardan and colleagues, 2019)."], "quench_ps": 15.6, "partly_crystallised": false, "density_g_cm3": 3.985, "optical_permittivity_zz": 3.046, "gap_ev": {"r2scan": 2.498, "hse06": 3.739, "dielectric_dependent_pbe0": 5.261, "dielectric_dependent_pbe0_with_vibrations": 5.078}, "cations": {"Al": {"anions_around": 4.083, "median_bond_angstrom": 1.765}, "Zn": {"anions_around": 3.806, "median_bond_angstrom": 1.961}}, "largest_force_left_ev_angstrom": 0.033, "structure_from_learned_potential": {"lattice_angstrom": [[12.034, 0.0, 0.0], [0.0, 12.034, 0.0], [0.0, 0.0, 12.034]], "sites_fractional": [["Zn", 0.0518, 0.9194, 0.3329], ["O", 0.8012, 0.6138, 0.6032], ["Al", 0.2747, 0.7862, 0.9752], ["O", 0.6093, 0.0795, 0.8785], ["O", 0.2767, 0.7898, 0.6534], ["O", 0.4599, 0.6712, 0.5382], ["Zn", 0.9879, 0.2586, 0.2733], ["O", 0.5917, 0.2525, 0.5745], ["O", 0.5755, 0.1264, 0.3807], ["Al", 0.6987, 0.8972, 0.6081], ["Zn", 0.0062, 0.5762, 0.8744], ["O", 0.6387, 0.5492, 0.4322], ["Al", 0.4501, 0.9475, 0.0496], ["Zn", 0.1208, 0.3121, 0.8672], ["Zn", 0.086, 0.0721, 0.6692], ["Al", 0.0697, 0.8207, 0.111], ["Al", 0.2513, 0.5833, 0.8275], ["O", 0.0247, 0.9404, 0.7533], ["O", 0.555, 0.9784, 0.1433], ["Zn", 0.6445, 0.8845, 0.2309], ["O", 0.1475, 0.0769, 0.9993], ["Al", 0.306, 0.9353, 0.753], ["Al", 0.4233, 0.1937, 0.1464], ["Al", 0.6439, 0.1349, 0.5094], ["Al", 0.3351, 0.6624, 0.6045], ["O", 0.9248, 0.0129, 0.3516], ["O", 0.9101, 0.355, 0.1745], ["Zn", 0.1, 0.3094, 0.5979], ["O", 0.6985, 0.2979, 0.8131], ["O", 0.5705, 0.6323, 0.0658], ["O", 0.773, 0.172, 0.2439], ["Al", 0.4512, 0.2853, 0.5591], ["O", 0.357, 0.1704, 0.2742], ["O", 0.968, 0.7572, 0.1919], ["Zn", 0.8033, 0.4272, 0.3129], ["O", 0.2633, 0.2645, 0.9329], ["O", 0.0372, 0.7285, 0.5856], ["O", 0.3913, 0.3282, 0.686], ["O", 0.0147, 0.4615, 0.5945], ["Zn", 0.1178, 0.6958, 0.4377], ["Al", 0.9401, 0.4109, 0.0443], ["Zn", 0.0426, 0.4494, 0.4216], ["Zn", 0.2567, 0.8979, 0.5154], ["O", 0.8097, 0.3744, 0.6143], ["O", 0.2267, 0.8714, 0.8638], ["Zn", 0.164, 0.5694, 0.0622], ["Zn", 0.8821, 0.7407, 0.5483], ["Zn", 0.754, 0.5839, 0.0871], ["O", 0.0137, 0.5344, 0.0287], ["O", 0.6159, 0.0134, 0.5805], ["O", 0.1177, 0.1807, 0.238], ["O", 0.1224, 0.6424, 0.7847], ["O", 0.1146, 0.9393, 0.1859], ["O", 0.8529, 0.1013, 0.8308], ["Zn", 0.8772, 0.2644, 0.5284], ["Al", 0.8905, 0.0413, 0.4938], ["Zn", 0.4161, 0.079, 0.3861], ["O", 0.784, 0.1397, 0.4858], ["O", 0.3826, 0.3278, 0.1035], ["O", 0.5683, 0.2075, 0.1546], ["O", 0.5328, 0.8806, 0.9397], ["Zn", 0.6622, 0.3606, 0.6687], ["O", 0.0314, 0.5906, 0.3532], ["Zn", 0.1032, 0.5866, 0.6295], ["O", 0.2275, 0.9973, 0.6391], ["Zn", 0.8562, 0.8333, 0.0789], ["Al", 0.8762, 0.4979, 0.6465], ["Zn", 0.5351, 0.6469, 0.2195], ["O", 0.3526, 0.8506, 0.0738], ["Zn", 0.4538, 0.0151, 0.596], ["Zn", 0.9223, 0.153, 0.9709], ["O", 0.7795, 0.939, 0.1737], ["O", 0.9847, 0.3052, 0.952], ["Al", 0.322, 0.3915, 0.9753], ["O", 0.1603, 0.8419, 0.4069], ["O", 0.9206, 0.3442, 0.3923], ["O", 0.1383, 0.2293, 0.7246], ["O", 0.7923, 0.4394, 0.0203], ["O", 0.6527, 0.7821, 0.5356], ["O", 0.4417, 0.3912, 0.4578], ["O", 0.5827, 0.7659, 0.3091], ["O", 0.8432, 0.927, 0.5785], ["Zn", 0.3013, 0.1884, 0.706], ["O", 0.3338, 0.6719, 0.9077], ["Al", 0.3635, 0.443, 0.1945], ["Al", 0.854, 0.0522, 0.2247], ["Al", 0.5757, 0.9514, 0.8174], ["Zn", 0.085, 0.9539, 0.9036], ["O", 0.9502, 0.095, 0.1216], ["O", 0.4086, 0.9327, 0.4578], ["O", 0.2592, 0.4205, 0.2878], ["O", 0.3839, 0.1553, 0.5458], ["O", 0.1643, 0.3405, 0.4593], ["Al", 0.9188, 0.6617, 0.2896], ["Zn", 0.6247, 0.7669, 0.9879], ["O", 0.7694, 0.722, 0.0117], ["Al", 0.638, 0.2112, 0.2827], ["O", 0.2313, 0.5947, 0.5178], ["O", 0.8101, 0.5721, 0.2402], ["Al", 0.2786, 0.1224, 0.9492], ["O", 0.9893, 0.1317, 0.5564], ["O", 0.2032, 0.4644, 0.8993], ["O", 0.3143, 0.5182, 0.0789], ["Al", 0.7243, 0.1663, 0.8631], ["Zn", 0.8624, 0.9612, 0.7567], ["O", 0.7566, 0.1805, 0.0078], ["O", 0.7009, 0.8979, 0.7559], ["Al", 0.0952, 0.0753, 0.1376], ["O", 0.8935, 0.5053, 0.7937], ["O", 0.3106, 0.0733, 0.8187], ["Zn", 0.618, 0.6089, 0.5871], ["O", 0.9898, 0.874, 0.0002], ["O", 0.6536, 0.3525, 0.3213], ["Zn", 0.2874, 0.4589, 0.4428], ["Zn", 0.77, 0.291, 0.1172], ["Zn", 0.7075, 0.6883, 0.3989], ["Zn", 0.5045, 0.8022, 0.461], ["Zn", 0.2304, 0.2628, 0.3193], ["O", 0.3885, 0.0885, 0.0435], ["Zn", 0.6362, 0.0863, 0.0575], ["O", 0.4316, 0.4487, 0.8926], ["Al", 0.4409, 0.4531, 0.7457], ["O", 0.1642, 0.7286, 0.0526], ["O", 0.3376, 0.5576, 0.7118], ["Zn", 0.7886, 0.4115, 0.8622], ["Al", 0.553, 0.4484, 0.3768], ["O", 0.4549, 0.9334, 0.7332], ["O", 0.8538, 0.745, 0.3902], ["O", 0.4783, 0.5051, 0.2605], ["Zn", 0.1141, 0.8071, 0.7062], ["O", 0.5693, 0.4901, 0.6896], ["Zn", 0.446, 0.5853, 0.9833]]}, "structure_after_r2scan": {"lattice_angstrom": [[12.055, 0.189, 0.094], [0.189, 11.7, -0.128], [0.094, -0.128, 12.275]], "sites_fractional": [["Zn", 0.0683, 0.9299, 0.3305], ["O", 0.801, 0.6129, 0.6013], ["Al", 0.2784, 0.7863, 0.976], ["O", 0.6132, 0.0713, 0.8829], ["O", 0.2774, 0.7917, 0.656], ["O", 0.4606, 0.6624, 0.5347], ["Zn", 0.9836, 0.2691, 0.2771], ["O", 0.5932, 0.2601, 0.5649], ["O", 0.5826, 0.1156, 0.3765], ["Al", 0.7009, 0.8964, 0.6054], ["Zn", 0.0035, 0.5829, 0.8723], ["O", 0.6475, 0.5404, 0.4286], ["Al", 0.451, 0.9375, 0.0389], ["Zn", 0.1241, 0.3155, 0.8675], ["Zn", 0.0836, 0.0754, 0.677], ["Al", 0.0661, 0.8183, 0.1088], ["Al", 0.2509, 0.5861, 0.8251], ["O", 0.0262, 0.9407, 0.7562], ["O", 0.5737, 0.9399, 0.1118], ["Zn", 0.6473, 0.8879, 0.2385], ["O", 0.1469, 0.0754, 0.0002], ["Al", 0.3101, 0.9347, 0.7539], ["Al", 0.4229, 0.187, 0.1464], ["Al", 0.6464, 0.1352, 0.5032], ["Al", 0.3364, 0.6584, 0.6035], ["O", 0.9333, 0.0179, 0.353], ["O", 0.924, 0.3571, 0.1661], ["Zn", 0.0972, 0.2999, 0.5912], ["O", 0.6947, 0.2987, 0.8194], ["O", 0.5679, 0.6335, 0.068], ["O", 0.7772, 0.1815, 0.2475], ["Al", 0.4507, 0.2901, 0.5578], ["O", 0.3569, 0.166, 0.2724], ["O", 0.968, 0.7541, 0.1899], ["Zn", 0.7741, 0.4453, 0.3408], ["O", 0.2589, 0.2659, 0.9465], ["O", 0.0356, 0.7283, 0.5845], ["O", 0.3959, 0.3251, 0.6883], ["O", 0.0123, 0.4594, 0.5961], ["Zn", 0.1165, 0.6993, 0.4387], ["Al", 0.9421, 0.414, 0.0395], ["Zn", 0.0324, 0.4527, 0.4263], ["Zn", 0.2589, 0.9045, 0.5212], ["O", 0.8116, 0.3696, 0.6286], ["O", 0.2347, 0.8762, 0.8683], ["Zn", 0.1628, 0.5659, 0.0512], ["Zn", 0.8828, 0.7382, 0.5434], ["Zn", 0.7504, 0.5859, 0.0928], ["O", 0.012, 0.5397, 0.0215], ["O", 0.6185, 0.0173, 0.5792], ["O", 0.1122, 0.1787, 0.2412], ["O", 0.1208, 0.645, 0.7821], ["O", 0.1167, 0.9368, 0.1821], ["O", 0.8531, 0.0986, 0.835], ["Zn", 0.874, 0.2686, 0.5244], ["Al", 0.8963, 0.0399, 0.4942], ["Zn", 0.4185, 0.0803, 0.3861], ["O", 0.7868, 0.1395, 0.4844], ["O", 0.3926, 0.327, 0.1042], ["O", 0.5663, 0.1795, 0.1589], ["O", 0.5187, 0.8687, 0.9202], ["Zn", 0.6618, 0.3534, 0.6754], ["O", 0.0306, 0.5939, 0.3546], ["Zn", 0.1044, 0.583, 0.6293], ["O", 0.2328, 0.0074, 0.6456], ["Zn", 0.8543, 0.8366, 0.0827], ["Al", 0.8754, 0.4973, 0.6533], ["Zn", 0.524, 0.6582, 0.2153], ["O", 0.3585, 0.8403, 0.0768], ["Zn", 0.4568, 0.0166, 0.5931], ["Zn", 0.9224, 0.1511, 0.9719], ["O", 0.781, 0.9442, 0.1862], ["O", 0.9828, 0.305, 0.9431], ["Al", 0.3274, 0.3915, 0.9777], ["O", 0.164, 0.8479, 0.415], ["O", 0.9057, 0.356, 0.3931], ["O", 0.1403, 0.2347, 0.7233], ["O", 0.7942, 0.4405, 0.0208], ["O", 0.6503, 0.7798, 0.5347], ["O", 0.4344, 0.3971, 0.4598], ["O", 0.5799, 0.7696, 0.312], ["O", 0.8458, 0.9259, 0.5774], ["Zn", 0.3026, 0.1861, 0.7052], ["O", 0.3372, 0.6694, 0.904], ["Al", 0.3619, 0.4465, 0.1942], ["Al", 0.86, 0.0562, 0.2306], ["Al", 0.5748, 0.9463, 0.812], ["Zn", 0.0844, 0.9481, 0.9049], ["O", 0.9489, 0.0938, 0.1213], ["O", 0.4078, 0.9332, 0.4586], ["O", 0.2574, 0.4201, 0.2849], ["O", 0.3865, 0.1585, 0.5387], ["O", 0.1571, 0.338, 0.4544], ["Al", 0.9174, 0.6636, 0.2888], ["Zn", 0.6203, 0.7767, 0.9973], ["O", 0.7648, 0.7272, 0.0199], ["Al", 0.6362, 0.2068, 0.2791], ["O", 0.2303, 0.5954, 0.5199], ["O", 0.8041, 0.5773, 0.2449], ["Al", 0.2782, 0.1193, 0.952], ["O", 0.9919, 0.1327, 0.5587], ["O", 0.2069, 0.4679, 0.899], ["O", 0.314, 0.5185, 0.0782], ["Al", 0.7226, 0.165, 0.8705], ["Zn", 0.8615, 0.9588, 0.7532], ["O", 0.755, 0.182, 0.0119], ["O", 0.7032, 0.8946, 0.7491], ["Al", 0.0936, 0.0763, 0.1358], ["O", 0.8892, 0.5129, 0.7963], ["O", 0.3171, 0.0764, 0.8218], ["Zn", 0.625, 0.6075, 0.5879], ["O", 0.9866, 0.8735, 0.0012], ["O", 0.6351, 0.3524, 0.3145], ["Zn", 0.279, 0.4573, 0.4374], ["Zn", 0.7841, 0.2926, 0.1228], ["Zn", 0.7057, 0.6911, 0.3948], ["Zn", 0.5018, 0.7975, 0.4626], ["Zn", 0.2259, 0.2606, 0.3152], ["O", 0.3881, 0.0812, 0.0439], ["Zn", 0.646, 0.0722, 0.0555], ["O", 0.4348, 0.4442, 0.8918], ["Al", 0.444, 0.4527, 0.7481], ["O", 0.1652, 0.7293, 0.0454], ["O", 0.3373, 0.5562, 0.7106], ["Zn", 0.7924, 0.4098, 0.8643], ["Al", 0.5407, 0.4553, 0.3773], ["O", 0.4581, 0.9324, 0.7243], ["O", 0.8509, 0.7497, 0.3906], ["O", 0.4662, 0.518, 0.2668], ["Zn", 0.1134, 0.8064, 0.7012], ["O", 0.5699, 0.4929, 0.6909], ["Zn", 0.4498, 0.5857, 0.982]]}, "run_times": ["r²SCAN and HSE06 on the channel's crystal in our DFT code (4 atoms): 11 s on 16 vCPUs (Intel Xeon).", "melt, quench and vibrations of the glass with PET-MAD, 6 runs (132 atoms): 1,769 to 4,527 s each on 4 vCPUs (AMD EPYC, Intel Xeon).", "r²SCAN relaxation of the glass in our DFT code, 6 runs (132 atoms): 262 to 813 s each on 16 vCPUs (Intel Xeon).", "levels of the glass in our DFT code, once with HSE06 and twice with dielectric-dependent PBE0, 6 runs (132 atoms): 365 to 1,210 s each on 16 vCPUs (AMD EPYC, Intel Xeon).", "melt and quench of the insulator on the channel with PET-MAD, 10 runs (320 atoms): 1,174 to 2,878 s each on 16 vCPUs (AMD EPYC, Intel Xeon).", "r²SCAN relaxation of the stack in our DFT code, 10 runs (410 atoms): 334 to 1,357 s each on 16 vCPUs (Intel Xeon)."]}